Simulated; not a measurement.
{"formula": "Ba3Cu2Sb4", "space_group": "C2/m", "property": "relaxed structure and formation energy", "method": {"name": "r²SCAN+rVV10", "program": "dft"}, "notes": ["A learned potential took the relaxation's first steps, and DFT finished it. No distortion of lower symmetry was looked for, except any that an order of spins or orbitals brings, so the crystal may be unstable against one.", "The values with spin–orbit coupling rest on a further run, with no atom moved. All the others leave it out.", "The hull is built from a list of measured and predicted phases of these elements, in the same method. Most of those were relaxed by a learned potential and then loosely by DFT, which in a few left the potential's cell as it was.", "In our tests the cohesive energies of 22 transition metals missed by 0.4 eV per atom on average, and a compound carries its elements' errors in proportion.", "The states at the Fermi level are averaged over about 0.1 eV.", "A label such as Ba1 counts that element's sites, in the structure's order.", "The formation energy is relative to bcc Ba, fcc Cu and rhombohedral Sb."], "values": {"formation_energy_eV_per_atom": -0.778, "energy_above_hull_meV_per_atom": 89, "cohesive_energy_eV_per_atom": 3.68, "band_gap_eV": 0.0, "states_at_fermi_level_per_eV_per_atom": 0.43, "unenhanced_sommerfeld_coefficient_mJ_per_K2_per_mol_of_atoms": 1.02, "density_g_per_cm3": 5.85, "volume_Å3_per_atom": 32.37, "magnetic_order": "none", "formation_energy_with_spin_orbit_eV_per_atom": -0.782, "band_gap_with_spin_orbit_eV": 0.0, "states_at_fermi_level_with_spin_orbit_per_eV_per_atom": 0.42, "dimensions_of_bonding": 3, "is_polar": false, "nearest_neighbours_Å": {"Cu–Sb": 2.64, "Ba–Sb": 3.39, "Ba–Cu": 3.46}, "neighbours": {"Ba1": "6 Sb (4 at 3.39 and 2 at 3.42 Å) and 4 Cu at 3.80 Å", "Ba2": "3 Cu (2 at 3.46 and 1 at 3.82 Å) and 8 Sb (7 at 3.49 to 3.77 and 1 at 4.22 Å)", "Cu": "4 Sb (2 at 2.64, 1 at 2.65 and 1 at 2.67 Å), 5 Ba (2 at 3.46, 2 at 3.80 and 1 at 3.82 Å) and 2 Cu at 3.78 Å", "Sb1": "3 Cu (2 at 2.64 and 1 at 2.67 Å), 5 Ba (4 at 3.42 to 3.77 and 1 at 4.22 Å) and 2 Sb at 3.73 Å", "Sb2": "1 Cu at 2.65 Å, 1 Sb at 2.79 Å (Cu–Sb–Sb 118°) and 6 Ba (2 at 3.39, 2 at 3.59 and 2 at 3.63 Å)"}, "lowest_mixture_of_other_formulas": [{"formula": "BaCuSb", "space_group": "P6_3/mmc", "share_of_atoms": 0.444, "formation_energy_eV_per_atom": -0.837, "structure_is_from": "the Materials Project"}, {"formula": "Ba2Sb3", "space_group": "P2_1/c", "share_of_atoms": 0.37, "formation_energy_eV_per_atom": -1.057, "structure_is_from": "the Materials Project"}, {"formula": "BaCu2Sb2", "space_group": "P4/nmm", "share_of_atoms": 0.185, "formation_energy_eV_per_atom": -0.557, "structure_is_from": "the Materials Project"}], "energy_above_that_mixture_meV_per_atom": 89}, "structure": {"cell": {"a": 17.814, "b": 4.592, "c": 7.736, "beta": 112.99}, "sites": [["Ba", "2a", 0, 0, 0], ["Ba", "4i", 0.1465, 0, 0.6037], ["Cu", "4i", 0.3403, 0, 0.0512], ["Sb", "4i", 0.2066, 0, 0.1276], ["Sb", "4i", 0.4904, 0, 0.3123]], "relaxed_in": "r²SCAN+rVV10", "before_relaxation": {"source": "a calculated one from the Open Quantum Materials Database", "space_group": "C2/m", "cell": {"a": 18.021, "b": 4.652, "c": 7.807, "beta": 113.12}, "sites": [["Ba", "2a", 0, 0, 0], ["Ba", "4i", 0.1458, 0, 0.6057], ["Cu", "4i", 0.3383, 0, 0.049], ["Sb", "4i", 0.2059, 0, 0.1298], ["Sb", "4i", 0.4888, 0, 0.3103]]}}, "notes_on_the_results": {"notes": ["Another structure of this formula, one from Alexandria in space group C2/m too but with its atoms arranged differently, lies 50 meV per atom below the crystal. That structure has a formation energy of −0.828 eV per atom and 31.4 Å³ per atom, and is listed with 9 atoms in its primitive cell. On its own mesh of k-points, that structure's gap is 0.1 eV in r²SCAN+rVV10 (a full calculation, which looks between those k-points, may find it up to 1 eV narrower, or closed).", "No lower state came from starting with parallel or opposed spins."], "on_the_method": {"known_error": "On compounds with a large volume per atom in our tests, it missed measured formation enthalpies by 0.06 eV per atom and volumes by 1.7% on average. Its competing phases and elements may have used any of our builds. Put on one zero, their energies agreed within 0.13 meV per atom in nine of ten, but about one magnetic run in fifty ended in another state."}}, "run_times": {"relaxation_and_ground_state": ["The learned potential PET-MAD, first guess at the structure, which DFT may not use (9 atoms): 12 s on 4 vCPUs (Intel Xeon).", "r²SCAN+rVV10 single point, 3 runs (9 atoms): from 20 s (36 k-points, spin-polarised) to 27 s (128 k-points, light settings) on 4 vCPUs (Intel Xeon), summing to 73 s.", "r²SCAN+rVV10 single point, 8 runs: from 7 s (9 atoms, 405 k-points) to 36 s (18 atoms, 64 k-points, spin-polarised, light settings) on 16 vCPUs, summing to 2.1 min.", "r²SCAN+rVV10 relaxation (9 atoms, 135 k-points, 7 steps): 23 s on 16 vCPUs (Intel Xeon).", "r²SCAN+rVV10 single point with band energies (9 atoms, 160 k-points, bands at 214 k-points): 32 s on 16 vCPUs (Intel Xeon).", "r²SCAN+rVV10 single point with density of states (9 atoms, 80 k-points, 640-point k-mesh for the density of states): 18 s on 16 vCPUs (Intel Xeon).", "r²SCAN+rVV10+SOC single point with density of states (9 atoms, 80 k-points, 640-point k-mesh for the density of states): 54 s on 16 vCPUs (Intel Xeon).", "Together these used 73 vCPU-minutes."]}}